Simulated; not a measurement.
{"formula": "LaMgGe", "space_group": "Pnma", "property": "electric field gradients and quadrupole couplings", "method": {"name": "r²SCAN", "program": "dft", "known_error": "In our tests on 74 crystals, none a known magnet or with a U, 83 quadrupole couplings lay typically 10% from the measured ones, but small ones can be far off, and in four salts with nearly degenerate d orbitals Fe's Mössbauer splittings were mostly 1.6 to 3 times too large."}, "notes": ["The gradients are for atoms at rest. Vzz is the tensor's principal value of largest size. A coupling is the size of eQVzz/h, for the isotope's tabulated quadrupole moment Q (Stone, IAEA, INDC(NDS)-0833, 2021).", "The gradients are those of the magnetic state, whose order, uneven filling of the orbitals or slight distortion can give a site a gradient or an asymmetry that the structure's symmetry forbids. Where it makes a site's atoms differ, the largest is given. An NQR line leaves out the hyperfine field of that order, which would split it."], "caution": "Some of these results are doubtful; see the notes after them.", "values": {"sites": {"La": {"Vzz_1e21_V_per_m2": 6.35, "asymmetry": 0.37, "Vzz_axis": "at 82° to its shortest bond (to Ge)", "isotope": "139La", "quadrupole_coupling_size_MHz": 31.6, "highest_NQR_line_MHz": 6.68}, "Mg": {"Vzz_1e21_V_per_m2": 0.67, "asymmetry": 0.58, "isotope": "25Mg", "quadrupole_coupling_size_MHz": 3.22, "highest_NQR_line_MHz": 0.914}, "Ge": {"Vzz_1e21_V_per_m2": 8.26, "asymmetry": 0.04, "isotope": "73Ge", "quadrupole_coupling_size_MHz": 39.2, "highest_NQR_line_MHz": 6.53}}}, "structure": {"cell": {"a": 7.636, "b": 4.416, "c": 8.877}, "sites": [["La", "4c", 0.0201, 0.25, 0.1748], ["Mg", "4c", 0.1449, 0.25, 0.5585], ["Ge", "4c", 0.2785, 0.25, 0.8817]], "relaxed_in": "r²SCAN", "starting_structure": "a calculated one from the Alexandria database"}, "ground_state": {"method": "r²SCAN", "program": "dft", "energy_above_hull_meV_per_atom": 10, "magnetic_order": "ferromagnetic", "kind_of_order_is_decided_in_this_method": false}, "notes_on_the_results": {"notes": ["At Mg and Ge, a coarser mesh of k-points may change the gradient by up to a quarter, or by 0.04 × 10²¹ V/m² where it is small.", "The remaining notes are on the crystal's structure and ground state.", "The magnetic order is undecided, since the lowest states are too close to rank with confidence. DFT often gives a metal weak moments that the real one lacks, so this one's may not be real."]}, "run_times": {"this_property": ["r²SCAN single point with electric field gradients, 2 runs (12 atoms, spin-polarised): 6.2 min (320 k-points) and 11 min (600 k-points) on 16 vCPUs (AMD EPYC)."]}}